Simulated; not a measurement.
{"formula": "Li2O", "space_group": "Fm-3m", "property": "point defect", "of": {"defect": "Ca on Li's site"}, "method": {"name": "r²SCAN supercell at one k-point, searched from several starting structures in PBEsol, relaxed in VASP, given its energies by single points in our DFT code, corrected for its size, and set against HSE06's band edges", "program": "VASP 6.6.1 for the supercells' structures, with our DFT code for their energies, our DFT code for the band edges and the permittivity, and pydefect 0.10.1 for the correction", "known_error": "Twenty donors' levels were 0.15 eV from measured ones on average, but the seven deeper than 0.1 eV were 0.4 off and the worst 1.4; formation energies were 0.5 eV off for Schottky and Frenkel pairs, nearly all in halides, and a like calculation of neutral oxygen vacancies was 0.8 eV off. All those tests but the oxygen vacancies' had VASP's energies for the supercells, and not our DFT code's. The cells weren't relaxed again in our DFT code, which would usually change the energies only slightly."}, "notes": ["Each charge's spin was chosen in PBEsol, at a k-point that splits degenerate levels, so a higher one may be the true one. Only the nearest neighbours are listed, so longer bonds may be left out. HSE06 often makes so wide a gap too narrow, by a few tenths of an eV or, in the widest, by over 2 eV, so levels may lie further from one edge or both than is given, and one just inside the true gap may be missed. The edges' error also passes into the formation energies of charged states, and of those with a shallow or localised carrier.", "The remaining notes are on the crystal's structure and ground state.", "The gap in r²SCAN is typically 20 to 30% too narrow, by our tests."], "caution": "Some of these results are doubtful; see the notes after them.", "structure": {"cell": {"a": 4.573}, "sites": [["Li", "8c", 0.25, 0.25, 0.25], ["O", "4a", 0, 0, 0]], "relaxed_in": "r²SCAN", "starting_structure": "a measured one from the Crystallography Open Database"}, "values": {"host_band_gap_eV": 6.66, "stable_charges": null, "transition_levels": [{"charges": "+1/0", "above_valence_band_eV": null, "below_conduction_band_eV": null}], "formation_energy_with_fermi_level_at_valence_band_top_eV": {"+1": -1.5, "0": null}, "formation_energy_with_fermi_level_in_mid_gap_eV": 1.83, "growth_for_these_energies": {"favours_the_defect": "most", "chemical_potentials_from_elements_at_0_K_eV": {"Ca": -0.49, "Li": 0.0}, "in_equilibrium_with": ["elemental Li", "solid CaO from the Materials Project"]}}, "ground_state": {"method": "r²SCAN", "program": "our DFT code", "energy_above_hull_meV_per_atom": 0, "magnetic_order": "none"}, "notes_on_the_results": {"notes": ["Charges from +1 to −3 were calculated, in a supercell of 81 atoms whose images lie 9.7 Å apart. There, at one mean-value k-point, away from Γ, VASP relaxed 16 defect structures with PBEsol, and then, with r²SCAN, the best at each charge that the defect held. A relaxation stops, often at its first step in the second functional, once it is predicted to gain under 4 meV more in the first or 8 meV in the second, and that gain is counted. One that runs out of steps may have up to 50 meV left. The size correction (after Kumagai and Oba) uses a static permittivity of 7.0.", "Aligned by the mean electrostatic potential, HSE06's valence-band top lies 0.82 eV below r²SCAN's, and its conduction-band bottom 0.08 eV above r²SCAN's, whose gap is 5.76 eV with the supercell's settings. Unless it is said below, a deep level stays put while those edges move, so its depth changes by that edge's shift.", "The formation energies and levels are from single points in our DFT code with r²SCAN, at the same k-point, on the structures that VASP relaxed: the perfect cell's and the defect's at charges of +1, 0, −1, −2 and −3. The elements' energies are our DFT code's too, as the chemical potentials are. The structures, the spins, the orbitals that decide which states count and the trapped electron's binding are VASP's. So are r²SCAN's own gap and band edges above.", "The level (+1/0) isn't settled: at a charge of 0, the search for a trapped electron found only one that has at most a quarter of its orbital on any one atom, and whose depth this method can't give. Such a carrier can still be a small polaron that one atom shares with its neighbours. By r²SCAN or r²SCAN+rVV10, with the self-interaction taken out, most that we examined had over two thirds of their orbital on seven atoms. Whatever that state's energy, the charges +1 and −1 cross 6.33 eV above the valence-band top and 0.32 eV below the conduction-band bottom, so the donor level is at least that deep.", "At a charge of +1, it has 4 O at 2.13 Å and 6 Li at 2.50 Å, where Li had 4 O at 1.98 Å and 6 Li at 2.29 Å. At a charge of −1, with two unpaired electrons, it has 4 O at 2.19 to 2.22 Å and 6 Li at 2.41 to 2.52 Å, where Li had 4 O at 1.98 Å and 6 Li at 2.29 Å.", "These further numbers aren't settled. A state at a charge of 0 isn't counted, since a carrier might trap itself more deeply. If it is counted, then by r²SCAN's own states, at +1, 0, −1, −2 and −3, (+1/0) lies 0.68 eV below the conduction-band bottom. At a charge of 0 the search for a trapped electron found one that is bound by 1.34 eV, but only 23% of it lies on its leading atom. The distortion that traps the electron costs 1.47 eV, so that its light would peak at 3.85 eV.", "Whether a charge more negative than 0 is stable isn't known, since that turns on an energy that this method can't give.", "These numbers aren't settled, and are only for information. The charges that came out stable are +1 and −1. With the Fermi level at the valence-band top, the formation energy came out at 5.01 eV or less at a charge of 0, 11.16 eV at −1, 18.51 eV at −2 and 27.49 eV at −3. A bound isn't a run's energy, but that of the next charge with a weakly bound carrier added. Counted from the valence-band top, the runs put the level (+1/−1) at 6.33 eV.", "O₂ is taken as no richer than at 1000 K and 1 bar, and all else is at 0 K. With the Fermi level less than 1.50 eV above the valence-band top its energy is below zero, so it would form until it had pushed the Fermi level back."]}, "run_times": {"this_property": ["Our DFT code, r²SCAN single point, 7 runs: from 1 s (3 atoms, 7×7×7 k-mesh) to 55 s (81 atoms, 1 k-point, spin-polarised) on 4 vCPUs, summing to 3.6 min.", "Our DFT code, HSE06 single point with band energies (3 atoms, 6×6×6 k-mesh, bands at 1 k-point): 3 s on 16 vCPUs (Intel Xeon).", "Our DFT code, r²SCAN single point with band energies (3 atoms, 9×9×9 k-mesh, bands at 4 k-points): 1 s on 4 vCPUs (AMD EPYC).", "Our DFT code, r²SCAN DFPT Γ-point phonons, permittivity and Born charges with their ground state (3 atoms, 7×7×7 k-mesh): 3 s on 4 vCPUs (AMD EPYC).", "pydefect, finite-size charge corrections, 22 runs: 2 to 3 s each on 4 vCPUs (Intel Xeon), summing to 50 s.", "Its runs, timed or not, include those on the perfect crystal, and any on an element, but not those behind its hull of competing phases."]}}